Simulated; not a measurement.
{"material": "amorphous SiO₂/largely crystalline HfO₂ with an oxide layer of 50% Lu and 50% Tl", "family": "dipole layers between amorphous silica and largely crystalline hafnia", "design": {"dopant": "Tl", "codopant": "Lu", "share": 50}, "added_cations_1e14_per_cm2": {"Lu": 3.63, "Tl": 3.63}, "method": "Learned potentials made this structure. NEP89 quenched the two films, and PET-MAD relaxed them, and then, with every mass set to 25 u, melted the middle of the stack at 5000 K, held it at 3200 K for 4.5 ps, cooled it to 1400 K in 9 ps and then to 100 K, and relaxed it. r²SCAN at 500 eV (PAW, Γ point, dipole correction) then relaxed it for up to 12 steps, towards 0.12 eV/Å. Atoms tagged 0 stayed where the potentials put them, and those tagged 2 moved as one body. The undoped stacks' and crystalline oxides' values were calculated beforehand in the DFT code, with the same PAW files. A threshold shift is the vacuum step of a blank, which is the same stack with a layer of HfO₂, less this stack's.", "check_against_measurements": "This method missed its check: for six elements, differences between mean shifts were 0.32 V off, where 0.25 was allowed and predicting no change gives 0.44. That supports a large change's direction, and not its size. The other quantities are unchecked. No measured shift was compared for Lu. No measured shift was compared for Tl.", "limits": "There is no silicon channel, gate metal or fixed charge, and the layer was put at the interface by hand. The potentials have no explicit long-range electrostatics. PET-MAD's energies favour large dipoles more than r²SCAN's do, so it probably exaggerates differences between layers. The slab's free faces can set its gap. The melt's height is fixed by an assumed volume for each oxide, which the added thickness mostly repeats.", "note": "This is one small glass. Its step scatters from glass to glass by 0.6 to 1.2 V, depending on the layer, so only the mean of many is a prediction. A state's shares are as the DFT code divides it among the atoms, and another division would give other shares.", "zero_of_the_shifts": "The blank only adds HfO₂ to HfO₂, which should shift nothing, yet its vacuum step lies 0.26 ± 0.05 V from that of the stack with no layer, for an unknown cause. So the zero of these shifts is unsure by about that much, and those from the blank were mostly more negative than the measured ones.", "threshold_shift_of_all_cells_V": {"mean": -0.734, "standard_error": 0.084, "cells": 125, "mean_from_the_stack_with_no_layer": -0.454}, "r2SCAN": {"vacuum_step_hafnia_less_silica_eV": -0.799, "slab_gap_eV": 3.806, "highest_filled_state_shares": {"Si": 0.01, "O": 0.57, "Hf": 0.02, "Tl": 0.37, "Lu": 0.03}, "lowest_empty_state_shares": {"Si": 0.01, "O": 0.45, "Hf": 0.2, "Tl": 0.3, "Lu": 0.05}, "threshold_shift_V": -1.176, "largest_force_left_eV_per_angstrom": 0.039, "dopants": {"Lu": {"effective_coordination_number": 4.88, "oxygen_bond_angstrom": 2.2, "share_of_its_oxygens_on_Si": 0.5, "share_of_its_oxygens_on_Hf": 0.56}, "Tl": {"effective_coordination_number": 5.2, "oxygen_bond_angstrom": 2.749, "share_of_its_oxygens_on_Si": 0.48, "share_of_its_oxygens_on_Hf": 0.57}}, "Si_O_Si_bridges": 43, "oxygens_on_one_Si": 10, "O_O_bonds": 0}, "structure_from_the_learned_potentials": {"cell_angstrom": [10.5, 10.5, 29.0], "elements": "Si Si O O O Si O Si Si O O Si O O Si O O O O O O Si O O Si Si Si Si O O O Si O O O O Si O Si O O O O O Si O O O Si O O Si O Si O O Si O O O Si O Si O O O O O Si O Si O O O O Hf O Hf O Hf O O Hf O Hf Hf O O Hf O O O Hf O Hf O Hf O O O Hf O Hf O Hf Hf O Hf O O O O O O O O O O O O Hf O O O O Hf Hf O O Hf O O O Hf Hf Hf O Hf O O Hf O O O Tl O Lu Tl Lu O O O Tl Lu O O O Lu O Tl", "tags": "0110110001000111101101101011110110011101111111001001001110100000110001002121111122221222211212122111112211122121112121212212121212222122211122111111111111111111", "positions_angstrom": [[5.265, 9.789, 6.186], [7.534, 5.78, 9.241], [9.863, 0.749, 14.319], [4.364, 3.748, 6.591], [8.594, 5.232, 10.36], [8.369, 1.835, 10.98], [2.082, 4.79, 7.241], [4.171, 7.804, 8.199], [0.012, 1.104, 6.913], [2.337, 8.832, 11.536], [4.382, 6.175, 7.918], [0.307, 8.926, 5.921], [2.952, 1.602, 7.396], [0.537, 8.848, 14.282], [8.705, 9.402, 10.911], [5.982, 6.367, 15.19], [6.955, 6.512, 12.677], [5.263, 8.869, 7.563], [9.62, 2.802, 10.697], [9.658, 9.482, 12.204], [6.665, 4.502, 8.711], [3.383, 7.647, 11.278], [1.809, 2.941, 9.115], [0.81, 10.486, 6.024], [0.098, 10.171, 13.37], [8.231, 9.89, 6.158], [1.802, 4.971, 12.27], [6.374, 7.501, 11.532], [2.842, 3.727, 12.138], [1.349, 0.392, 12.575], [0.596, 0.721, 8.411], [6.257, 5.529, 13.811], [8.565, 0.378, 10.276], [3.448, 6.298, 5.55], [4.139, 8.991, 5.26], [7.202, 8.946, 11.519], [2.606, 10.449, 11.596], [7.024, 2.454, 10.37], [2.056, 1.378, 8.729], [2.658, 6.298, 11.773], [9.201, 8.342, 9.781], [2.393, 4.089, 16.533], [6.58, 6.834, 10.062], [7.288, 4.358, 14.261], [9.944, 4.327, 10.26], [4.042, 0.161, 12.229], [1.498, 8.148, 5.13], [10.365, 4.466, 8.718], [1.196, 8.184, 15.641], [6.758, 9.815, 5.499], [2.825, 8.132, 7.341], [5.96, 3.363, 9.607], [8.307, 6.558, 8.01], [2.994, 7.885, 5.733], [3.847, 7.872, 9.742], [2.579, 0.599, 10.06], [4.455, 3.794, 12.206], [8.932, 0.849, 6.55], [0.611, 4.905, 11.166], [9.318, 9.075, 5.232], [3.603, 5.219, 6.811], [0.397, 2.699, 6.802], [4.455, 2.186, 7.197], [5.073, 0.924, 6.36], [4.985, 4.064, 10.68], [8.001, 1.613, 12.519], [5.297, 2.321, 8.596], [10.45, 8.149, 7.34], [1.056, 3.74, 7.911], [4.854, 7.794, 11.991], [9.045, 8.014, 8.169], [8.076, 9.159, 7.591], [2.186, 5.783, 23.81], [2.143, 1.931, 19.968], [9.181, 5.783, 23.807], [9.245, 8.608, 18.236], [7.126, 2.206, 18.579], [3.959, 6.362, 19.713], [0.139, 7.852, 16.87], [7.568, 0.537, 19.671], [9.175, 2.974, 23.866], [2.18, 0.532, 23.816], [0.432, 1.824, 23.444], [0.436, 0.571, 21.861], [9.17, 3.332, 18.489], [9.188, 9.662, 22.347], [9.186, 0.534, 23.818], [0.432, 3.297, 22.058], [3.934, 7.073, 23.442], [3.915, 4.888, 18.404], [1.985, 6.76, 15.467], [5.683, 8.223, 23.87], [7.429, 6.204, 19.682], [5.679, 0.532, 23.803], [2.324, 8.849, 18.25], [7.441, 0.566, 21.86], [2.184, 4.41, 22.339], [9.216, 4.629, 20.2], [0.459, 9.911, 18.281], [2.078, 4.665, 20.191], [7.627, 5.397, 16.271], [5.699, 10.401, 20.183], [9.179, 4.408, 22.341], [7.419, 5.819, 21.86], [0.417, 5.956, 19.803], [3.834, 0.715, 19.759], [2.23, 9.887, 20.19], [5.676, 4.412, 22.343], [2.186, 2.975, 23.867], [7.788, 7.13, 17.665], [2.184, 8.225, 23.868], [6.563, 0.956, 14.737], [9.209, 1.852, 19.902], [7.551, 4.741, 18.27], [7.438, 8.543, 22.058], [7.849, 9.976, 17.981], [5.679, 5.781, 23.821], [9.201, 9.813, 20.191], [3.921, 0.564, 21.855], [0.309, 4.862, 18.114], [5.684, 9.654, 22.339], [5.676, 2.973, 23.867], [1.988, 7.248, 19.632], [3.934, 8.539, 22.05], [3.729, 7.338, 17.818], [3.928, 1.823, 23.436], [2.224, 3.469, 18.524], [3.93, 3.287, 22.042], [5.771, 4.666, 20.197], [7.433, 7.072, 23.444], [0.436, 8.543, 22.048], [0.438, 5.82, 21.855], [7.426, 3.293, 22.048], [0.45, 0.8, 19.74], [0.436, 7.076, 23.438], [2.185, 9.661, 22.341], [3.938, 5.816, 21.858], [5.69, 3.613, 18.45], [0.476, 2.303, 18.164], [1.092, 4.922, 13.696], [7.429, 1.826, 23.438], [9.188, 8.223, 23.87], [5.644, 4.243, 16.572], [5.166, 2.546, 12.856], [1.344, 1.192, 15.913], [3.784, 10.136, 18.138], [0.593, 5.112, 15.784], [4.482, 2.011, 15.462], [5.985, 0.677, 12.763], [5.739, 7.23, 19.78], [4.828, 5.054, 13.198], [2.225, 9.267, 16.229], [5.801, 9.036, 16.718], [3.891, 5.725, 16.371], [8.85, 3.466, 16.404], [4.117, 2.346, 18.522], [9.301, 7.218, 19.737], [8.202, 2.211, 14.618], [9.222, 6.024, 15.376], [9.636, 6.682, 13.014]]}, "structure_after_r2SCAN": {"cell_angstrom": [10.5, 10.5, 29.0], "elements": "Si Si O O O Si O Si Si O O Si O O Si O O O O O O Si O O Si Si Si Si O O O Si O O O O Si O Si O O O O O Si O O O Si O O Si O Si O O Si O O O Si O Si O O O O O Si O Si O O O O Hf O Hf O Hf O O Hf O Hf Hf O O Hf O O O Hf O Hf O Hf O O O Hf O Hf O Hf Hf O Hf O O O O O O O O O O O O Hf O O O O Hf Hf O O Hf O O O Hf Hf Hf O Hf O O Hf O O O Tl O Lu Tl Lu O O O Tl Lu O O O Lu O Tl", "tags": "0110110001000111101101101011110110011101111111001001001110100000110001002121111122221222211212122111112211122121112121212212121212222122211122111111111111111111", "positions_angstrom": [[5.265, 9.789, 6.186], [7.56, 5.768, 9.239], [10.087, 0.874, 14.235], [4.364, 3.748, 6.591], [8.64, 5.242, 10.359], [8.474, 1.854, 10.944], [2.082, 4.79, 7.241], [4.171, 7.804, 8.199], [0.012, 1.104, 6.913], [2.5, 8.882, 11.602], [4.382, 6.175, 7.918], [0.307, 8.926, 5.921], [2.952, 1.602, 7.396], [0.794, 8.976, 14.198], [8.848, 9.452, 10.889], [6.402, 6.579, 15.034], [7.19, 6.561, 12.526], [5.263, 8.869, 7.563], [9.718, 2.845, 10.736], [9.828, 9.582, 12.163], [6.665, 4.502, 8.711], [3.521, 7.691, 11.294], [1.808, 2.937, 9.114], [0.81, 10.486, 6.024], [0.306, 10.28, 13.299], [8.231, 9.89, 6.158], [1.964, 4.989, 12.202], [6.516, 7.568, 11.465], [3.041, 3.776, 12.189], [1.54, 0.513, 12.505], [0.596, 0.721, 8.411], [6.587, 5.618, 13.72], [8.721, 0.414, 10.231], [3.448, 6.298, 5.55], [4.139, 8.991, 5.26], [7.344, 9.008, 11.486], [2.786, 10.501, 11.557], [7.141, 2.418, 10.269], [2.056, 1.378, 8.729], [2.815, 6.321, 11.742], [9.281, 8.358, 9.766], [2.895, 4.332, 16.369], [6.628, 6.883, 9.999], [7.7, 4.521, 14.134], [10.014, 4.363, 10.273], [4.245, 0.233, 12.124], [1.498, 8.148, 5.13], [10.365, 4.466, 8.718], [1.615, 8.352, 15.489], [6.758, 9.815, 5.499], [2.825, 8.132, 7.341], [6.023, 3.331, 9.602], [8.307, 6.558, 8.01], [2.994, 7.885, 5.733], [3.903, 7.918, 9.741], [2.659, 0.584, 10.006], [4.653, 3.829, 12.281], [8.932, 0.849, 6.55], [0.772, 4.906, 11.09], [9.318, 9.075, 5.232], [3.603, 5.219, 6.811], [0.397, 2.699, 6.802], [4.455, 2.186, 7.197], [5.073, 0.924, 6.36], [5.146, 4.049, 10.74], [8.111, 1.653, 12.487], [5.297, 2.321, 8.596], [10.45, 8.149, 7.34], [1.056, 3.74, 7.911], [5.007, 7.834, 11.973], [9.045, 8.014, 8.169], [8.076, 9.159, 7.591], [2.752, 6.19, 23.622], [2.699, 2.277, 19.786], [9.747, 6.19, 23.619], [9.775, 8.97, 18.08], [7.687, 2.571, 18.428], [4.486, 6.711, 19.515], [0.675, 8.092, 16.825], [8.118, 0.9, 19.486], [9.74, 3.38, 23.678], [2.746, 0.939, 23.628], [0.998, 2.231, 23.256], [1.002, 0.978, 21.672], [9.708, 3.683, 18.365], [9.754, 10.069, 22.159], [9.752, 0.941, 23.63], [0.998, 3.704, 21.87], [4.499, 7.479, 23.254], [4.446, 5.216, 18.219], [2.36, 6.917, 15.274], [6.249, 8.629, 23.681], [7.948, 6.588, 19.506], [6.245, 0.939, 23.615], [2.852, 9.173, 18.005], [8.007, 0.972, 21.672], [2.75, 4.817, 22.151], [9.774, 5.001, 20.026], [0.995, 10.272, 18.053], [2.641, 5.056, 20.016], [8.101, 5.725, 16.131], [6.252, 10.751, 19.991], [9.745, 4.815, 22.152], [7.985, 6.226, 21.672], [0.964, 6.345, 19.622], [4.383, 1.026, 19.554], [2.775, 10.242, 19.983], [6.242, 4.819, 22.155], [2.752, 3.382, 23.679], [8.293, 7.484, 17.499], [2.749, 8.632, 23.68], [6.898, 1.111, 14.81], [9.764, 2.206, 19.749], [8.085, 5.094, 18.113], [8.004, 8.95, 21.869], [8.395, 10.349, 17.794], [6.245, 6.187, 23.633], [9.764, 10.181, 19.996], [4.487, 0.97, 21.667], [0.868, 5.17, 17.984], [6.25, 10.061, 22.151], [6.242, 3.38, 23.679], [2.534, 7.623, 19.446], [4.5, 8.946, 21.862], [4.228, 7.648, 17.587], [4.494, 2.23, 23.248], [2.76, 3.808, 18.385], [4.496, 3.694, 21.854], [6.315, 5.073, 20.02], [7.999, 7.479, 23.256], [1.002, 8.95, 21.859], [1.004, 6.227, 21.667], [7.992, 3.7, 21.86], [1.004, 1.145, 19.543], [1.002, 7.483, 23.25], [2.751, 10.068, 22.153], [4.504, 6.223, 21.67], [6.235, 3.964, 18.306], [1.011, 2.633, 17.998], [1.228, 4.963, 13.609], [7.995, 2.233, 23.25], [9.754, 8.63, 23.682], [6.165, 4.494, 16.424], [5.338, 2.576, 12.942], [1.662, 1.419, 15.715], [4.286, 10.494, 17.884], [0.959, 5.221, 15.687], [4.8, 2.184, 15.613], [6.159, 0.709, 12.883], [6.255, 7.608, 19.567], [5.111, 5.099, 13.244], [2.682, 9.467, 15.959], [6.366, 9.303, 16.538], [4.334, 5.995, 16.167], [9.408, 3.814, 16.249], [4.691, 2.682, 18.397], [9.835, 7.581, 19.57], [8.508, 2.385, 14.562], [9.68, 6.362, 15.248], [9.926, 6.835, 12.888]]}, "run_times": ["melt and quench of 2 cells with the learned potential PET-MAD, 64 runs (160 atoms): 1,968 to 5,215 s each on 4 vCPUs (AMD EPYC, Intel Xeon).", "r²SCAN relaxation, 125 runs (160 atoms): 128 to 1,288 s each on 16 vCPUs (AMD EPYC, Intel Xeon).", "HSE06 single point, 4 runs (160 atoms): 514 to 918 s each on 16 vCPUs (AMD EPYC, Intel Xeon)."]}